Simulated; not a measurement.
{"formula": "UAl3", "space_group": "Pm-3m", "property": "an error bar on a formation energy", "method": {"name": "BEEF-vdW's ensemble, starting from the crystal as relaxed in r²SCAN", "program": "VASP 6.6.1", "settings": {"compare": "elements"}, "run_in": "BEEF-vdW", "as_run": ["Energies in BEEF-vdW, by VASP. Each spread is one standard deviation over its ensemble of functionals, with the structures and densities held.", "The crystal was relaxed again in BEEF-vdW, from its ground state's magnetic order, and its volume grew by 0.3%."], "by_quantity": ["formation energy: BEEF-vdW, with its ensemble's spread"], "in_general": "The crystal, its elements and competing phases are relaxed in BEEF-vdW, which has an ensemble of variants (Wellendorff et al., 2012). All variants are GGAs with the same dispersion, so their spread misses shared errors. Of our 124 nonmagnetic compounds, 65% had a measured enthalpy within one spread. BEEF-vdW's formation enthalpies averaged 0.18 eV per atom too shallow for insulators, 0.12 for carbides, nitrides and borides, and about right for intermetallics. VASP gives the energies, their parts, forces and stresses, and ASE makes the ensemble's members from the parts. Our own scripts step the structures to their minima, take differences between phases, and work out the members' spread and shares."}, "notes": ["Energies in BEEF-vdW, by VASP. Each spread is one standard deviation over its ensemble of functionals, with the structures and densities held.", "It wasn't set against any competing phase.", "All the ensemble's functionals are GGAs, so its spread leaves out what a U or exact exchange would do to d or f electrons with moments. Our 124 test compounds had no moments."], "values": {"formation_energy_in_BEEF-vdW_in_eV_per_atom": -0.234, "spread_of_the_formation_energy_over_BEEF-vdW's_ensemble_in_eV_per_atom": 0.162}, "structure": {"cell": {"a": 4.288}, "sites": [["U", "1a", 0, 0, 0], ["Al", "3c", 0, 0.5, 0.5]], "relaxed_in": "r²SCAN", "starting_structure": "a calculated one from the Materials Project"}, "notes_on_the_results": {"notes": ["The crystal was relaxed again in BEEF-vdW, from its ground state's magnetic order, and its volume grew by 0.3%.", "Formation energy: −0.234 eV per atom, with a spread of 0.162, from α-U (space group Cmcm) and fcc Al (space group Fm-3m)."], "on_the_method": {"uncertainty_of_the_calculation": {"formation energy": "0.16 eV per atom"}}}, "run_times": {"this_calculation": ["VASP, BEEF-vdW single point, 2 runs (8 atoms, spin-polarised): 29 s (3×3×3 k-mesh, light settings) and 49 s (7×7×7 k-mesh) on 16 vCPUs.", "The learned potential PET-OMat, finite-difference Hessian to precondition DFT's relaxation (8 atoms): 13 s on 4 vCPUs (AMD EPYC).", "VASP, BEEF-vdW relaxation (8 atoms, 5×5×5 k-mesh, spin-polarised, 3 steps): 98 s on 16 vCPUs (AMD EPYC).", "VASP, BEEF-vdW single point with its error ensemble, 3 runs: from 16 s (1 atom, 19×19×19 k-mesh) to 79 s (2 atoms, 2,880 k-points) on 16 vCPUs, summing to 2.4 min.", "Together these used 87 vCPU-minutes."]}}